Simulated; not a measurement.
{"formula": "Ca4Au3", "space_group": "R-3m", "property": "Mössbauer parameters", "of": {"nucleus": "197Au"}, "method": {"name": "r²SCAN", "program": "dft", "known_error": "Those of linear gold(I) were 11 to 38% too small, and those of square-planar gold(III) up to 1.9 mm/s off, most of all where the measured one is near zero."}, "notes": ["Spin–orbit coupling is left out, which can move the gradients at and beside Au. In our tests it moved some heavy elements' by next to nothing, and Bi's in Bi₂Se₃ by over half.", "The line was fitted to shifts from −1.47 to +2.45 mm/s, so one outside that range may be further off."], "caution": "Some of these results are doubtful; see the notes after them.", "values": {"sites": {"Au1": {"isomer_shift_mm_per_s": null, "quadrupole_splitting_mm_per_s": -0.34, "Vzz_1e21_V_per_m2": -3.16, "asymmetry": 0, "Vzz_axis": "along c (towards a neighbouring Ca)"}, "Au2": {"isomer_shift_mm_per_s": null, "quadrupole_splitting_mm_per_s": -0.46, "Vzz_1e21_V_per_m2": -4.38, "asymmetry": 0, "Vzz_axis": "along c (towards a neighbouring Ca)"}}}, "structure": {"cell": {"a": 5.072, "c": 25.044}, "sites": [["Ca", "6c", 0, 0, 0.1244], ["Ca", "6c", 0, 0, 0.3741], ["Au", "3a", 0, 0, 0], ["Au", "6c", 0, 0, 0.2482]], "relaxed_in": "r²SCAN", "starting_structure": "a calculated one from the Alexandria database"}, "ground_state": {"method": "r²SCAN", "program": "dft", "energy_above_hull_meV_per_atom": 58, "magnetic_order": "none"}, "notes_on_the_results": {"notes": ["The parameters are for atoms at rest. Velocities are for the γ ray of 77.3 keV. The splitting has the sign of eQVzz, for the ground level's tabulated quadrupole moment Q of +547 mb (Stone, IAEA, INDC(NDS)-0833, 2021). A site's number counts its element's sites in the structure's order.", "At Au1 the isomer shift comes out as +6.38 mm/s.", "At Au1, a coarser mesh of k-points changes the quadrupole splitting by 0.02 mm/s.", "At Au2 the isomer shift comes out as +6.98 mm/s.", "By Löwdin's projections in the DFT code, Au1's d orbitals hold 9.69 electrons, and dxy + dx²−y² − (dxz + dyz)/2 − dz² is 0.00, with z along the axis of Vzz; Au2's d orbitals hold 9.70 electrons, and dxy + dx²−y² − (dxz + dyz)/2 − dz² is 0.00, with z along the axis of Vzz. These counts move charge from anions to cations, so they compare only between sites with like neighbours, and to about 0.03 electron. A positive imbalance makes Vzz more positive, but uneven p orbitals, which aren't counted, often outweigh it.", "The isomer shift is against a source in Pt, from the density at the nucleus by a straight line that is fitted to the measured shifts of 12 sites. It misses those by nearly a fifth of their range, so the shift isn't given as a value."]}, "run_times": {"this_property": ["r²SCAN single point with electric field gradients (7 atoms, 2,048 k-points): 71 s on 4 vCPUs (Intel Xeon).", "r²SCAN single point with electric field gradients on a coarser k-mesh as a check (7 atoms, 1,323 k-points): 40 s on 4 vCPUs (Intel Xeon).", "r²SCAN single point (7 atoms, 500 k-points): 17 s on 4 vCPUs (Intel Xeon).", "Together these used 8.5 vCPU-minutes."]}}